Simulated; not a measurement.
{"formula": "CuZn2IrO6", "space_group": "P2_1/c", "property": "electric field gradients and quadrupole couplings", "method": {"name": "r²SCAN+U (U = 3 eV on Cu)", "program": "dft", "known_error": "These runs use the DFT code's usual PAW data, as the ground state did."}, "notes": ["The gradients are for atoms at rest. Vzz is the tensor's principal value of largest size. A coupling is the size of eQVzz/h, for the isotope's tabulated quadrupole moment Q (Stone, IAEA, INDC(NDS)-0833, 2021). A site's number counts its element's sites in the structure's order.", "Spin–orbit coupling is left out, which can move the gradients at and beside Ir. In our tests it moved some heavy elements' by next to nothing, and Bi's in Bi₂Se₃ by over half.", "The gradients are those of the magnetic state, whose order, uneven filling of the orbitals or slight distortion can give a site a gradient or an asymmetry that the structure's symmetry forbids. Where it makes a site's atoms differ, the largest is given. An NQR line leaves out the hyperfine field of that order, which would split it.", "The gradient at Ir depends on how its open d shell is filled, which spin–orbit coupling, left out here, can change. In our tests on four salts of Fe with nearly degenerate d orbitals, the splittings were mostly 1.6 to 3 times too large.", "The remaining notes are on the crystal's structure and ground state.", "The ground state's two gaps alone don't show whether spin–orbit coupling has inverted the bands.", "The magnetic orders were compared without spin–orbit coupling, which is strong on Ir, and can change which is lowest.", "r²SCAN+U can choose the wrong magnetic order, or give one to a crystal that really has none."], "caution": "Some of these results are doubtful; see the notes after them.", "values": {"sites": {"Cu": {"Vzz_1e21_V_per_m2": -10.0, "asymmetry": 0.07, "isotope": "63Cu", "quadrupole_coupling_size_MHz": 53.4, "highest_NQR_line_MHz": 26.7}, "Zn": {"Vzz_1e21_V_per_m2": 3.91, "asymmetry": 0.91, "isotope": "67Zn", "quadrupole_coupling_size_MHz": 11.5, "highest_NQR_line_MHz": 3.1}, "Ir": {"Vzz_1e21_V_per_m2": 22.5, "asymmetry": 0.3, "Vzz_axis": "towards a neighbouring O", "isotope": "191Ir", "quadrupole_coupling_size_MHz": 443, "highest_NQR_line_MHz": 225}, "O1": {"Vzz_1e21_V_per_m2": 5.36, "asymmetry": 0.9, "isotope": "17O", "quadrupole_coupling_size_MHz": 3.32, "highest_NQR_line_MHz": 0.893}, "O2": {"Vzz_1e21_V_per_m2": -6.89, "asymmetry": 0.88, "isotope": "17O", "quadrupole_coupling_size_MHz": 4.27, "highest_NQR_line_MHz": 1.15}, "O3": {"Vzz_1e21_V_per_m2": 7.72, "asymmetry": 0.69, "isotope": "17O", "quadrupole_coupling_size_MHz": 4.78, "highest_NQR_line_MHz": 1.33}}}, "structure": {"cell": {"a": 4.891, "b": 5.037, "c": 9.821, "beta": 119.7}, "sites": [["Cu", "2a", 0, 0, 0], ["Zn", "4e", 0.2603, 0.0405, 0.7389], ["Ir", "2d", 0.5, 0, 0.5], ["O", "4e", 0.1506, 0.1138, 0.3044], ["O", "4e", 0.2412, 0.6932, 0.0568], ["O", "4e", 0.409, 0.2037, 0.1063]], "relaxed_in": "r²SCAN+U (U = 3 eV on Cu)", "starting_structure": "a calculated one from the Alexandria database"}, "ground_state": {"method": "r²SCAN+U", "program": "dft", "energy_above_hull_meV_per_atom": 61, "magnetic_order": "antiferromagnetic"}, "notes_on_the_results": {"notes": ["By Löwdin's projections in the DFT code, Ir's d orbitals hold 6.59 electrons, and dxy + dx²−y² − (dxz + dyz)/2 − dz² is −0.06, with z along the axis of Vzz. These counts move charge from anions to cations, so they compare only between sites with like neighbours, and to about 0.03 electron. A positive imbalance makes Vzz more positive, but uneven p orbitals, which aren't counted, often outweigh it.", "The gradient at Ir is less sure than the known error says.", "At Cu, Zn, O1, O2 and O3, a coarser mesh of k-points may change the gradient by up to a quarter, or by 0.04 × 10²¹ V/m² where it is small.", "Where the asymmetry is near 1, Vzz's sign and axis say little.", "The remaining notes are on the crystal's structure and ground state.", "The electrons with a U may settle in several states, and this is the lowest that a search found in this cell.", "The crystal comes out as a metal with its U, which suits insulators: a U favours moments, and an order of charges or orbitals that would open a gap can be missed."]}, "run_times": {"this_property": ["r²SCAN+U single point with electric field gradients (20 atoms, 900 k-points, spin-polarised): 6.0 min on 16 vCPUs (Intel Xeon).", "r²SCAN+U single point with electric field gradients on a coarser k-mesh as a check (20 atoms, 392 k-points, spin-polarised): 58 s on 16 vCPUs (Intel Xeon).", "r²SCAN+U single point (20 atoms, 392 k-points, spin-polarised): 1.9 min on 16 vCPUs (AMD EPYC).", "Together these used 2.4 vCPU-hours."]}}